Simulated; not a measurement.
{"formula": "Sr3IrZn3", "space_group": "C2/m", "property": "relaxed structure and formation energy", "method": {"name": "r²SCAN", "program": "dft", "known_error": "On alloys and other crystals with few anions or none in our tests, it missed measured formation enthalpies by 0.05 eV per atom and volumes by 1.5% on average. Its competing phases and elements may have used any of our builds. Put on one zero, their energies agreed within 0.13 meV per atom in nine of ten, but about one magnetic run in fifty ended in another state."}, "notes": ["A learned potential took the relaxation's first steps, and DFT finished it. No distortion of lower symmetry was looked for, except any that an order of spins or orbitals brings, so the crystal may be unstable against one.", "The values with spin–orbit coupling rest on a further run, with no atom moved. All the others leave it out.", "The hull is built from a list of measured and predicted phases of these elements, in the same method. Most of those were relaxed by a learned potential and then loosely by DFT, which in a few left the potential's cell as it was.", "In our tests the cohesive energies of 22 transition metals missed by 0.4 eV per atom on average, and a compound carries its elements' errors in proportion.", "The states at the Fermi level are averaged over about 0.1 eV.", "A label such as Sr1 counts that element's sites, in the structure's order.", "The formation energy is relative to fcc Sr (ferromagnetic in r²SCAN, unlike the real metal; the moments lower that metal by about 8 meV per Sr atom), fcc Ir and hcp Zn.", "Our list of phases has no other structure of this formula, so none was compared."], "values": {"formation_energy_eV_per_atom": -0.288, "energy_above_hull_meV_per_atom": 20, "cohesive_energy_eV_per_atom": 2.71, "band_gap_eV": 0.0, "states_at_fermi_level_per_eV_per_atom": 0.58, "unenhanced_sommerfeld_coefficient_mJ_per_K2_per_mol_of_atoms": 1.37, "density_g_per_cm3": 5.72, "volume_Å3_per_atom": 27.03, "magnetic_order": "none", "formation_energy_with_spin_orbit_eV_per_atom": -0.278, "band_gap_with_spin_orbit_eV": 0.0, "states_at_fermi_level_with_spin_orbit_per_eV_per_atom": 0.59, "dimensions_of_bonding": 3, "is_polar": false, "nearest_neighbours_Å": {"Ir–Zn": 2.49, "Zn–Zn": 2.65, "Sr–Zn": 3.13}, "neighbours": {"Sr1": "7 Zn at 3.13 to 3.70 Å, 3 Ir (2 at 3.21 and 1 at 3.40 Å) and 4 Sr (1 at 3.64, 2 at 3.91 and 1 at 3.99 Å) [1 more Ir at 3.83 Å]", "Sr2": "7 Zn at 3.20 to 3.45 Å and 6 Sr (1 at 3.98, 4 at 4.10 and 1 at 4.21 Å)", "Sr3": "6 Zn at 3.13 to 3.52 Å, 2 Ir at 3.18 Å and 6 Sr at 3.91 to 4.21 Å", "Ir": "4 Zn (1 at 2.49, 2 at 2.57 and 1 at 2.59 Å) and 5 Sr (2 at 3.18, 2 at 3.21 and 1 at 3.40 Å)", "Zn1": "3 Ir (2 at 2.57 and 1 at 2.59 Å), 2 Zn at 3.04 Å and 6 Sr at 3.13 to 3.70 Å", "Zn2": "2 Zn at 2.65 and 2.82 Å (123° apart) and 7 Sr at 3.20 to 3.48 Å", "Zn3": "1 Ir at 2.49 Å, 1 Zn at 2.65 Å (Ir–Zn–Zn 124°) and 7 Sr at 3.13 to 3.52 Å"}, "lowest_mixture_of_other_formulas": [{"formula": "Sr3IrZn2", "space_group": "Pnma", "share_of_atoms": 0.686, "formation_energy_eV_per_atom": -0.308, "structure_is_from": "Alexandria"}, {"formula": "SrZn2", "space_group": "Imma", "share_of_atoms": 0.171, "formation_energy_eV_per_atom": -0.246, "structure_is_from": "the Materials Project"}, {"formula": "SrIrZn3", "space_group": "P4/nmm", "share_of_atoms": 0.143, "formation_energy_eV_per_atom": -0.379, "structure_is_from": "OQMD"}], "energy_above_that_mixture_meV_per_atom": 20}, "structure": {"cell": {"a": 11.469, "b": 4.392, "c": 15.756, "beta": 107.53}, "sites": [["Sr", "4i", 0.0247, 0, 0.3913], ["Sr", "4i", 0.107, 0, 0.9214], ["Sr", "4i", 0.2563, 0, 0.2464], ["Ir", "4i", 0.2747, 0, 0.6165], ["Zn", "4i", 0.3111, 0, 0.4619], ["Zn", "4i", 0.4033, 0, 0.9194], ["Zn", "4i", 0.4407, 0, 0.7615]], "relaxed_in": "r²SCAN", "before_relaxation": {"source": "a calculated one from the Alexandria database", "space_group": "C2/m", "cell": {"a": 11.568, "b": 4.396, "c": 15.928, "beta": 107.41}, "sites": [["Sr", "4i", 0.0245, 0, 0.3909], ["Sr", "4i", 0.1076, 0, 0.9212], ["Sr", "4i", 0.2543, 0, 0.2462], ["Ir", "4i", 0.2758, 0, 0.618], ["Zn", "4i", 0.3132, 0, 0.4622], ["Zn", "4i", 0.4006, 0, 0.9197], ["Zn", "4i", 0.4464, 0, 0.7614]]}}, "notes_on_the_results": {"notes": ["The relaxed crystal is itself among the listed phases, one from Alexandria.", "No lower state came from starting with parallel spins."]}, "run_times": {"relaxation_and_ground_state": ["The learned potential PET-MAD, first guess at the structure, which DFT may not use (14 atoms): 14 s on 4 vCPUs (AMD EPYC).", "r²SCAN single point (14 atoms, 30 k-points, spin-polarised): 60 s on 4 vCPUs (AMD EPYC).", "r²SCAN single point, 4 runs (14 atoms): from 9 s (108 k-points, light settings) to 20 s (288 k-points) on 16 vCPUs (AMD EPYC), summing to 62 s.", "r²SCAN relaxation, 2 runs (14 atoms, 5 steps): 20 s (120 k-points) and 30 s (288 k-points) on 16 vCPUs (AMD EPYC).", "r²SCAN single point with band energies (14 atoms, 120 k-points, bands at 215 k-points): 36 s on 16 vCPUs (AMD EPYC).", "r²SCAN single point with density of states (14 atoms, 64 k-points, 512-point k-mesh for the density of states): 26 s on 16 vCPUs (AMD EPYC).", "r²SCAN+SOC single point with density of states (14 atoms, 64 k-points, 512-point k-mesh for the density of states): 64 s on 16 vCPUs (AMD EPYC).", "Together these used 68 vCPU-minutes."]}}